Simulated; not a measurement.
{"formula": "Ba3Sr3As2P4", "space_group": "P-62m", "property": "band gap", "method": {"name": "HSE06, without phonons or spin–orbit coupling, but for the values that name the coupling", "program": "dft", "known_error": "In our tests on 150 semiconductors to which it gave 1 to 4 eV, HSE06 missed the measured gap by 0.3 eV on average, and was up to about 1 eV too narrow in ionic ones."}, "values": {"band_gap_eV": 1.14, "gap_type": "indirect", "valence_top_at": "Γ", "conduction_bottom_at": "A", "least_direct_gap_eV": 1.38, "least_direct_gap_at": "A", "band_gap_with_spin_orbit_eV": 1.1}, "structure": {"cell": {"a": 8.29, "c": 6.335}, "sites": [["Ba", "3f", 0.368, 0, 0], ["Sr", "3g", 0.6878, 0, 0.5], ["As", "2e", 0, 0, 0.1983], ["P", "4h", "1/3", "2/3", 0.3199]], "relaxed_in": "r²SCAN+rVV10", "starting_structure": "a calculated one from the Open Quantum Materials Database"}, "ground_state": {"method": "r²SCAN+rVV10", "program": "dft", "energy_above_hull_meV_per_atom": 11, "band_gap_eV": 0.74, "magnetic_order": "none"}, "notes_on_the_results": {"notes": ["The gap with spin–orbit coupling is HSE06's, less the 0.04 eV that the coupling takes from the gap in r²SCAN on this structure."]}, "run_times": {"this_property": ["HSE06 single point with band energies (12 atoms, 80 k-points, bands at 4 k-points): 38 s on 16 vCPUs (AMD EPYC).", "r²SCAN single point, 2 runs (12 atoms): 10 s (36 k-points) and 16 s (150 k-points) on 4 vCPUs (AMD EPYC).", "r²SCAN single point with band energies (12 atoms, 80 k-points, bands at 64 k-points): 14 s on 16 vCPUs (AMD EPYC).", "r²SCAN single point with band energies, 2 runs (12 atoms, 80 k-points): 19 s (bands at 12 k-points) and 19 s (bands at 6 k-points) on 4 vCPUs (AMD EPYC).", "r²SCAN+SOC single point with band energies (12 atoms, 80 k-points, with a search for the band edges over many further k-points): 39 s on 16 vCPUs (AMD EPYC).", "Together these used 29 vCPU-minutes.", "Of these, the runs added for a study of the band edges with spin–orbit coupling (methods run: r²SCAN, r²SCAN+SOC) used 18 vCPU-minutes.", "A calculation may also rest on runs that weren't added for it."]}}